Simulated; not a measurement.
{"subject": "InAlP₂ with S on 3.12% of the P sites (6.8×10²⁰ cm⁻³)", "series": ["Dopants on 3.12% of the P sites of InAlP₂ (6.8×10²⁰ cm⁻³)", "S on P in InAlP₂"], "host": {"name": "InAlP₂", "space_group": "P-4m2", "conventional_vectors_ang": {"a": [0.0, -4.016, 0.0], "b": [4.016, 0.0, 0.0], "c": [0.0, 0.0, 5.694]}, "about": "Its lattice was relaxed beforehand in our DFT code, with r²SCAN. It's an ordered model of an alloy whose real crystals are usually disordered.", "conduction_edge_at": "M", "valence_edge_at": "Γ"}, "cell": {"about": "One neutral dopant in a periodic cell with the undoped lattice, so the dopants form an ordered array, all of them substitutional, with no pairs, clusters or compensating defects. It doesn't show whether so much can be dissolved, or how much of it would be active in a real sample. In particular, one neutral dopant can't form a negative DX centre by taking another's electron.", "formula": "In16Al16P31S", "nearest_dopants_apart_ang": 11.4, "vectors_ang": [[0.0, 0.0, -11.388], [8.033, 8.033, 5.694], [8.033, -8.033, -5.694]]}, "structure": {"method": "r²SCAN in VASP 6.6.1 (our patched build), on a k-mesh of 3×3×3, through Γ, with our own optimiser. PBEsol first relaxed 6 starts with no symmetry in a cell of 64 atoms: the dopant on its site, with its neighbours moved out or in, with a bond broken in either of two ways, and shaken. r²SCAN then relaxed the lowest few there, each with the symmetry that it nearly had, and the best once more with no symmetry and a bond stretched. A form with less symmetry is taken only if it's lower by about 0.03 eV. In r²SCAN, a dopant whose valence differs from the replaced atom's began with a moment, and unless one is given lost it, or was lower without it. A hybrid's own relaxation, which wasn't run, might trap a carrier that this leaves free.", "site": "P site, beside 2 Al and 2 In", "point_group": "mm2", "keeps_the_site's_symmetry": true, "dopant's_move_ang": 0.02, "bonds_ang": ["Al 2.420", "Al 2.420", "In 2.670", "In 2.670"], "the_replaced_atom's_bonds_ang": ["Al 2.389", "Al 2.389", "In 2.538", "In 2.538"], "atoms_near_the_dopant_ang": ["S 0.000 0.000 0.000", "Al 2.038 0.000 1.305", "Al -2.038 0.000 1.305", "In 0.000 -2.104 -1.644", "In 0.000 2.104 -1.644", "P 1.997 -2.008 2.558", "P -1.997 -2.008 2.558", "P -1.997 2.008 2.558", "P 1.997 2.008 2.558", "P 4.003 0.000 -0.026", "P -4.003 0.000 -0.026", "P 0.000 4.014 -0.009", "P 0.000 -4.014 -0.009"]}, "lattice_strain": {"method": "r²SCAN in VASP 6.6.1 (our patched build): the doped cell's stress, less the undoped cell's and corrected for the plane waves' cutoff and the forces left on its atoms, over the host's stiffness. This is the strain that would free the cell, to first order, averaged over the dopant's orientations. It includes the free carriers' own effect. The bands below are at the undoped lattice, and the gap's further change is the undoped host's under this strain, in r²SCAN.", "known_error": "Against measured lattices, for 17 dopants in Si, Ge, diamond, GaAs, GaSb and two oxides, the median error in the strain over the dopants' density was 0.25 Å³, or 9%, with every sign right, which passed our check. In those oxides, Nb's in SrTiO₃ was 1% too large, and Sn's in In₂O₃ 37% too small. It has no layered host. ", "mean_linear_strain_percent": -0.016, "by_axis_percent": {"across c": -0.179, "along c": 0.31}, "linear_strain_over_the_dopants'_density_ang3": -0.24, "gap's_further_change_eV": -0.018}, "bands": {"method": "Each method is a self-consistent run in VASP 6.6.1 (our patched build) on the structure above, with a Gaussian smearing of 0.08 eV and no spin–orbit coupling. Our own script unfolds its orbitals by projecting them on the host's Bloch states. A doped cell's band edge is where most of the weight of the host's edge state has gone, so the dopant's own states may lie in the gap beyond it. Where the dopant splits degenerate states, an edge or valley is the mean of those that fold onto one k-point of the cell. Changes are from the same cell with no dopant, and an edge's own shift is against the mean potential at the cores of the host's atoms beyond the dopant's neighbours. A share on an atom is that of the weight within all the atoms' spheres. Carriers count as free where over half of their orbital (or 35%, if that gives a whole number of them) lies on the host's few states nearest the edge, or nearly all on its nearest dozen, and the edge itself holds some. Two filled orbitals that share one such state evenly count as one. The plane waves reach 330 eV, with the PAW files Al_GW, In_d_GW, P_GW and S_GW. The undoped host's Fermi surface for that many carriers comes from fine k-meshes of its primitive cell, in the same method, at 0 K, and gives the rigid bands' values. The unfolded band's shift and slope at 4 pairs of k-points then give the values with the dopant, and those with the same carriers in a uniform background in its place. Those points lie away from the array's Bragg planes, on HSE06's surface for the nearest of 0.5, 1, 2 or 3 carriers in the cell. An ordered array also slows an orbital just by mixing in the host's states that it folds nearby, as a random alloy wouldn't. So the slope is divided by that which the same mixture of up to 14 of the nearest would have in the rigid bands. The Fermi level and the edges keep the array's repulsion between those states, except among nearly level ones, whose mean is taken. The optical mass is ne²/ε₀ωp², with ωp unscreened, so a measured plasma edge lies lower by about √ε∞. It has no enhancement by phonons. None of these functionals has the carriers' dynamical screening, which narrows a real doped crystal's gap, and only the hybrid has part of their exchange.", "known_error": "The masses missed our check against measured plasma energies: for 10 pairs of host and dopant, HSE06's median error was 32%, and the meta-GGAs' 19 to 34%. In HSE06, Mo in In₂O₃ got no mass, and counts as a miss. P in Ge was within 1%, Sn in In₂O₃ about 10% too light, C in GaAs 45% too heavy, and Nb in SrTiO₃ 65% too light. Two labs' masses for Al in ZnO themselves differ by a factor of 1.8. The rise of the absorption edge, or of the Fermi level over the valence edge, missed our check: for 10 donors in oxides and GaN, HSE06's was always above the measured one, by a median of 0.24 eV, or 82%, and the meta-GGAs' by 0.23 to 0.29 eV. It had the right order in 39 of the 41 pairs of one lab's samples that differ by over 0.05 eV. The gap's narrowing by carriers missed our check: for Si in β-Ga₂O₃ and Zn in GaAs, HSE06 gave only about 12% of that inferred from measurements, and the meta-GGAs about 5%. In our tests on F in ZnO and Al in Si, a cutoff of 620 eV with finer grids moved the meta-GGAs' change of gap, Fermi level and mass by at most 1%. For Al in 54 atoms of Si, a finer k-mesh moved HSE06's by 3%, 1% and under 1%. The array's shape matters. For 147 dopants in two shapes of cell, scaled to one concentration, r²SCAN's change of gap differed by a median of 0.012 eV (28% of it), and for one in ten by over 0.04 eV, or more than its own size. Between two shapes of cell, for 120 donors and acceptors in r²SCAN, the dopant's effect on the Fermi level differed by a median of 0.006 eV (2% of its depth), and for one in ten by over 0.04 eV (9%). Its effect on the mass differed by under 4% of the mass for nine in ten. ", "HSE06, a screened hybrid": {"k_mesh": "2×2×2, shifted off Γ", "spin": "It was run without spin.", "outcome": "Each dopant gives 1 free electron to the host's conduction band, or 6.8×10²⁰ cm⁻³.", "undoped_gap_eV": 2.267, "gap_change_eV": -0.013, "conduction_edge": {"shift_eV": -0.072, "weight_kept_percent": 92, "on_the_dopant_percent": 2.9, "split_between": [{"shift_eV": -0.161, "weight_percent": 42}, {"shift_eV": 0.003, "weight_percent": 50}]}, "valence_edge": {"shift_eV": -0.059, "weight_kept_percent": 98, "on_the_dopant_percent": 1.1}, "next_valleys": [{"band": "conduction", "at": "0.21 of the way from Γ to Z", "from_the_edge_when_undoped_eV": 0.135, "change_eV": -0.012}, {"band": "conduction", "at": "R", "from_the_edge_when_undoped_eV": 0.323, "change_eV": -0.031}], "free_electrons": {"with_the_dopant": {"fermi_level_above_the_conduction_edge_eV": 0.285, "fermi_level_above_the_valence_edge_eV": 2.539, "optical_mass_in_electron_masses": 0.416, "unscreened_plasma_energy_eV": 1.5}, "undoped_in_a_uniform_background": {"gap_change_eV": -0.042, "fermi_level_above_the_conduction_edge_eV": 0.309, "optical_mass_in_electron_masses": 0.412, "unscreened_plasma_energy_eV": 1.51}, "undoped_with_rigid_bands": {"fermi_level_above_the_conduction_edge_eV": 0.297, "optical_mass_in_electron_masses": 0.426, "optical_mass_by_axis": {"across c": 0.48, "along c": 0.348}, "unscreened_plasma_energy_eV": 1.48, "states_at_the_fermi_level_per_eV_cm3": 4.6e+21}}, "band_at_the_fermi_surface": {"slope_over_the_undoped_band's": 1.02, "at_each_pair_of_k_points": [1.02, 1.02, 1.07, 1.0], "with_only_the_seven_nearest_put_down_to_the_array": 1.0, "with_the_array's_own_slowing": 0.91, "weight_kept_percent": 82, "on_the_dopant_percent": 4.4, "mostly_in_its_shell": "s", "on_the_replaced_atom_when_undoped_percent": 1.2}}, "r²SCAN, a meta-GGA": {"k_mesh": "5×5×5, through Γ", "spin": "It was run without spin.", "outcome": "Each dopant gives 1 free electron to the host's conduction band, or 6.8×10²⁰ cm⁻³.", "undoped_gap_eV": 1.919, "gap_change_eV": 0.01, "conduction_edge": {"shift_eV": -0.049, "weight_kept_percent": 93, "on_the_dopant_percent": 2.7, "split_between": [{"shift_eV": -0.116, "weight_percent": 43}, {"shift_eV": 0.009, "weight_percent": 50}]}, "valence_edge": {"shift_eV": -0.059, "weight_kept_percent": 98, "on_the_dopant_percent": 1.1}, "next_valleys": [{"band": "conduction", "at": "0.21 of the way from Γ to Z", "from_the_edge_when_undoped_eV": 0.133, "change_eV": -0.016}, {"band": "conduction", "at": "R", "from_the_edge_when_undoped_eV": 0.264, "change_eV": -0.05}], "free_electrons": {"with_the_dopant": {"fermi_level_above_the_conduction_edge_eV": 0.249, "fermi_level_above_the_valence_edge_eV": 2.178, "optical_mass_in_electron_masses": 0.432, "unscreened_plasma_energy_eV": 1.47}, "undoped_in_a_uniform_background": {"gap_change_eV": -0.01, "fermi_level_above_the_conduction_edge_eV": 0.267, "optical_mass_in_electron_masses": 0.423, "unscreened_plasma_energy_eV": 1.49}, "undoped_with_rigid_bands": {"fermi_level_above_the_conduction_edge_eV": 0.264, "optical_mass_in_electron_masses": 0.425, "optical_mass_by_axis": {"across c": 0.497, "along c": 0.33}, "unscreened_plasma_energy_eV": 1.49, "states_at_the_fermi_level_per_eV_cm3": 4.8e+21}, "rigid_bands'_change_with_spin_orbit_coupling": {"fermi_level's_depth_eV": 0.024, "optical_mass_percent": 1}}, "band_at_the_fermi_surface": {"slope_over_the_undoped_band's": 0.98, "at_each_pair_of_k_points": [1.0, 1.0, 1.04, 0.91], "with_only_the_seven_nearest_put_down_to_the_array": 0.96, "with_the_array's_own_slowing": 0.9, "weight_kept_percent": 85, "on_the_dopant_percent": 3.8, "mostly_in_its_shell": "s", "on_the_replaced_atom_when_undoped_percent": 1.2}}, "TASK, a meta-GGA made for band gaps": {"k_mesh": "5×5×5, through Γ", "spin": "It was run without spin.", "outcome": "Each dopant gives 1 free electron to the host's conduction band, or 6.8×10²⁰ cm⁻³.", "undoped_gap_eV": 2.309, "gap_change_eV": 0.002, "conduction_edge": {"shift_eV": -0.061, "weight_kept_percent": 99, "on_the_dopant_percent": 1.5}, "valence_edge": {"shift_eV": -0.062, "weight_kept_percent": 98, "on_the_dopant_percent": 1.0}, "next_valleys": [{"band": "conduction", "at": "0.21 of the way from Γ to Z", "from_the_edge_when_undoped_eV": 0.373, "change_eV": -0.011}, {"band": "conduction", "at": "R", "from_the_edge_when_undoped_eV": 0.367, "change_eV": -0.046}], "free_electrons": {"with_the_dopant": {"fermi_level_above_the_conduction_edge_eV": 0.406, "fermi_level_above_the_valence_edge_eV": 2.717, "optical_mass_in_electron_masses": 0.455, "unscreened_plasma_energy_eV": 1.44}, "undoped_in_a_uniform_background": {"gap_change_eV": -0.02, "fermi_level_above_the_conduction_edge_eV": 0.422, "optical_mass_in_electron_masses": 0.472, "unscreened_plasma_energy_eV": 1.41}, "undoped_with_rigid_bands": {"fermi_level_above_the_conduction_edge_eV": 0.423, "optical_mass_in_electron_masses": 0.469, "optical_mass_by_axis": {"across c": 0.539, "along c": 0.372}, "unscreened_plasma_energy_eV": 1.41, "states_at_the_fermi_level_per_eV_cm3": 4.7e+21}}, "band_at_the_fermi_surface": {"slope_over_the_undoped_band's": 1.03, "at_each_pair_of_k_points": [1.01, 1.01, 1.05], "with_only_the_seven_nearest_put_down_to_the_array": 1.02, "with_the_array's_own_slowing": 0.99, "weight_kept_percent": 85, "on_the_dopant_percent": 3.5, "mostly_in_its_shell": "s", "on_the_replaced_atom_when_undoped_percent": 1.3}, "notes": ["At some of the sampled k-points the unfolded band isn't well defined, and the values rest on the others.", "This method puts another state lowest at the conduction edge's k-point than the others do, so its edge and its change of gap are that state's."]}, "LAK, a meta-GGA made for gaps and bonding": {"k_mesh": "5×5×5, through Γ", "spin": "It was run without spin.", "outcome": "Each dopant gives 1 free electron to the host's conduction band, or 6.8×10²⁰ cm⁻³.", "undoped_gap_eV": 2.322, "gap_change_eV": 0.012, "conduction_edge": {"shift_eV": -0.047, "weight_kept_percent": 93, "on_the_dopant_percent": 2.8, "split_between": [{"shift_eV": -0.115, "weight_percent": 43}, {"shift_eV": 0.013, "weight_percent": 50}]}, "valence_edge": {"shift_eV": -0.059, "weight_kept_percent": 98, "on_the_dopant_percent": 1.0}, "next_valleys": [{"band": "conduction", "at": "0.21 of the way from Γ to Z", "from_the_edge_when_undoped_eV": 0.137, "change_eV": -0.006}, {"band": "conduction", "at": "R", "from_the_edge_when_undoped_eV": 0.323, "change_eV": -0.067}], "free_electrons": {"with_the_dopant": {"fermi_level_above_the_conduction_edge_eV": 0.23, "fermi_level_above_the_valence_edge_eV": 2.564, "optical_mass_in_electron_masses": 0.469, "unscreened_plasma_energy_eV": 1.41}, "undoped_in_a_uniform_background": {"gap_change_eV": 0.001, "fermi_level_above_the_conduction_edge_eV": 0.247, "optical_mass_in_electron_masses": 0.459, "unscreened_plasma_energy_eV": 1.43}, "undoped_with_rigid_bands": {"fermi_level_above_the_conduction_edge_eV": 0.248, "optical_mass_in_electron_masses": 0.458, "optical_mass_by_axis": {"across c": 0.532, "along c": 0.358}, "unscreened_plasma_energy_eV": 1.43, "states_at_the_fermi_level_per_eV_cm3": 5.2e+21}}, "band_at_the_fermi_surface": {"slope_over_the_undoped_band's": 0.98, "at_each_pair_of_k_points": [0.99, 1.0, 1.05, 0.89], "with_only_the_seven_nearest_put_down_to_the_array": 0.95, "with_the_array's_own_slowing": 0.87, "weight_kept_percent": 82, "on_the_dopant_percent": 4.3, "mostly_in_its_shell": "s", "on_the_replaced_atom_when_undoped_percent": 1.2}}, "agreement": "The methods agree on the number of free carriers. At the undoped lattice the gap narrows in HSE06, and changes by no more than 0.01 eV in r²SCAN and TASK, and widens in LAK. Against the rigid bands', the optical mass changes by no more than 8% in HSE06, r²SCAN, TASK and LAK."}, "run_times": ["PBEsol relaxation of a doped cell in VASP, 6 runs (64 atoms): 170 to 548 s each on 8 vCPUs (AMD EPYC, Intel Xeon).", "r²SCAN relaxation of a doped cell in VASP, 2 runs (64 atoms): 744 to 7,576 s each on 32 vCPUs (AMD EPYC, Intel Xeon).", "r²SCAN bands of the doped cell in VASP (64 atoms): 1,361 s on 32 vCPUs (AMD EPYC).", "r²SCAN stress of the doped cell in VASP (64 atoms): 2,483 s on 32 vCPUs (AMD EPYC).", "r²SCAN stress of the undoped cell in VASP (64 atoms): 1,398 s on 32 vCPUs (AMD EPYC).", "r²SCAN bands of the undoped cell in VASP (64 atoms): 928 s on 32 vCPUs (Intel Xeon).", "r²SCAN bands of the undoped cell with carriers in a uniform background in VASP (64 atoms): 968 s on 32 vCPUs (Intel Xeon).", "TASK bands of the doped cell in VASP (64 atoms): 1,413 s on 32 vCPUs (Intel Xeon).", "TASK bands of the undoped cell in VASP (64 atoms): 1,094 s on 32 vCPUs (Intel Xeon).", "TASK bands of the undoped cell with carriers in a uniform background in VASP (64 atoms): 1,120 s on 32 vCPUs (AMD EPYC).", "LAK bands of the doped cell in VASP (64 atoms): 1,353 s on 32 vCPUs (Intel Xeon).", "LAK bands of the undoped cell in VASP (64 atoms): 1,363 s on 32 vCPUs (AMD EPYC).", "LAK bands of the undoped cell with carriers in a uniform background in VASP (64 atoms): 1,337 s on 32 vCPUs (AMD EPYC).", "HSE06 bands of the doped cell in VASP (64 atoms): 5,744 s on 32 vCPUs (Intel Xeon).", "HSE06 bands of the undoped cell in VASP (64 atoms): 7,616 s on 32 vCPUs (Intel Xeon).", "HSE06 bands of the undoped cell with carriers in a uniform background in VASP (64 atoms): 6,485 s on 32 vCPUs (AMD EPYC)."]}